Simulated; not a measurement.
{"material": "GaN with Ca on 8.33% of the cation sites and Ti on 8.33% of the cation sites, as a (0001) film at 0% biaxial strain", "wanted": "its permittivity, stiffness and piezoelectric constants", "series": ["GaN with 4 X on cation sites and 4 Ti on cation sites, in a cell of 48 formula units, as a film at 0% strain: the element X changes", "GaN with 4 Ca on cation sites and 4 X on cation sites, in a cell of 48 formula units, as a film at 0% strain: the element X changes", "GaN with n Ca on cation sites and n Ti on cation sites, in a cell of 48 formula units, as a film at 0% strain: the number n changes", "GaN with 4 Ca on cation sites and 4 Ti on cation sites, in a cell of 48 formula units, as a film: the strain changes"], "method": "Plane-wave PAW DFT in our DFT code, at 0 K, in a neutral periodic cell of 48 formula units, Ga40Ca4Ti4N48, with a smooth cutoff centred at 570 eV (510 in HSE06). Structures were searched with the learned potential PET-MAD, and relaxed on the forces of r²SCAN+rVV10. The cations are in one fixed quasi-random arrangement. The film is a bulk cell with no surfaces, whose plane is held at this strain from the same composition's stress-free wurtzite phase (positive is tensile). Its height is free. Values in r²SCAN, PBEsol and LDA are each relaxed again in that functional, on its own lattice. Gaps are between the last filled and the first empty level on four k-points that include Γ, after a search for lower electronic states, and HSE06's are on the r²SCAN+rVV10 structures. Optical permittivities and Born charges are by perturbation theory, on k-points that our DFT code refines. The ions' harmonic response, the stiffness and the Berry phases are by finite differences on a shifted 2×2×2 k-mesh.", "definitions": "Permittivities are relative and at fixed strain, stiffnesses are at fixed field, and piezoelectric constants are the proper ones. All are those of one domain, with no part from moving walls, hopping defects or a change of phase. Axis 3 is c, from a cation to the anion that it bonds along c, and the tensors are averaged about it. d33f = e33/C33 and e31f = e31 − e33·C13/C33 are a clamped film's, kt² = e33²/(e33² + ε₀·ε33·C33), and the sound speed is the longitudinal one at open circuit. Stiffnesses are the slopes of the stress in the strained state, and C13 is that of σ3. The effective polar frequency is that at which one vibration with all the Born charges' strength would give the ions' part of the permittivity. The shifts are means along axis 3, for a field or a strain along it, and linearity is tested only there. Coordinations are Hoppe's effective ones.", "known_errors": ["Mean errors of r²SCAN+rVV10 against measurements at room temperature, with marks that were set beforehand: undoped wurtzites' stiffness, 5% on 15 values (mark 10%); undoped wurtzites' piezoelectric constants, 17% on 6 values (mark 20%); undoped wurtzites' static permittivity, 8% on 5 values (mark 15%); d33 in wurtzite alloys other than AlScN, 57% on 4 values (mark 30%), which misses; their gain in d33, 37% on 6 changes with doping (mark 50%); wurtzites' optical permittivity, 12% on 11 values (mark 10%) and 37% on 5 changes with doping (mark 50%), which misses.", "For GaN alone, the sizes were off by these amounts: static permittivity +0 to +1% (2 values); stiffness −2 to +5% (5 values); optical permittivity +1% (1 value).", "Most alloys' measured values are films' or resonators', and laboratories differ by up to about half, so that error may not all be the method's. Strained films, GaN's piezoelectric constants and hosts other than AlN, GaN and ZnO weren't checked against measurements.", "Against denser k-meshes, in three alloys, the semilocal permittivities, stiffnesses and e33 moved by 0.2% at most, and the shears' e by under 2%.", "In 8 polar cells VASP, along our DFT code's patterns of shifts, differed on average by 12.6% in the ions' part of ε33, 1.2% in e33 and 0.3% in C33.", "In 12 nitride alloys, the standard deviation between two or three quasi-random arrangements was 0 to 8% in e33, 1 to 12% in d33f and 0 to 5% in ε33."], "phases": {"wurtzite": {"static_permittivity_33": {"r²SCAN+rVV10": 13.01, "r²SCAN": 13.14, "PBEsol": 13.94, "LDA": 13.39}, "static_permittivity_11": {"r²SCAN+rVV10": 10.69, "r²SCAN": 10.76, "PBEsol": 11.37, "LDA": 10.99}, "optical_permittivity_33": {"r²SCAN+rVV10": 6.01, "r²SCAN": 5.99, "PBEsol": 6.58, "LDA": 6.43}, "optical_permittivity_11": {"r²SCAN+rVV10": 5.77, "r²SCAN": 5.76, "PBEsol": 6.3, "LDA": 6.16}, "e33_C_per_m2": {"r²SCAN+rVV10": 1.14, "r²SCAN": 1.09, "PBEsol": 1.15, "LDA": 1.19}, "e31_C_per_m2": {"r²SCAN+rVV10": -0.35, "r²SCAN": -0.31, "PBEsol": -0.33, "LDA": -0.38}, "e15_C_per_m2": {"r²SCAN+rVV10": -0.3, "r²SCAN": -0.27, "PBEsol": -0.28, "LDA": -0.31}, "d33f_pm_per_V": {"r²SCAN+rVV10": 3.72, "r²SCAN": 3.6, "PBEsol": 3.99, "LDA": 3.87}, "e31f_C_per_m2": {"r²SCAN+rVV10": -0.75, "r²SCAN": -0.68, "PBEsol": -0.74, "LDA": -0.81}, "thickness_coupling_kt2_percent": {"r²SCAN+rVV10": 3.6, "r²SCAN": 3.3, "PBEsol": 3.6, "LDA": 3.8}, "C33_GPa": {"r²SCAN+rVV10": 307, "r²SCAN": 303, "PBEsol": 288, "LDA": 309}, "C11_GPa": {"r²SCAN+rVV10": 305, "r²SCAN": 302, "PBEsol": 288, "LDA": 306}, "C12_GPa": {"r²SCAN+rVV10": 135, "r²SCAN": 130, "PBEsol": 127, "LDA": 138}, "C13_GPa": {"r²SCAN+rVV10": 108, "r²SCAN": 104, "PBEsol": 102, "LDA": 112}, "C44_GPa": {"r²SCAN+rVV10": 80, "r²SCAN": 81, "PBEsol": 76, "LDA": 79}, "sound_speed_along_c_km_per_s": {"r²SCAN+rVV10": 7.55, "r²SCAN": 7.52, "PBEsol": 7.33, "LDA": 7.49}, "gap_eV": {"r²SCAN+rVV10": 2.04, "r²SCAN": 2.04, "PBEsol": 1.72, "LDA": 1.72, "HSE06": 2.98}, "lattice_constants_A": {"r²SCAN+rVV10": [3.239, 5.203], "r²SCAN": [3.246, 5.216], "PBEsol": [3.242, 5.21], "LDA": [3.212, 5.162]}, "what_explains_them_in_r²SCAN+rVV10": {"c_over_a": 1.607, "mean_u": 0.3804, "least_and_most_buckling_of_a_column_A": [0.41, 0.7], "volume_per_cation_site_A3": 23.63, "density_g_per_cm3": 5.581, "by_element": {"Ga": {"coordination": 3.9, "bond_A": 1.949, "bader_charge_e": 1.65, "born_charge_11_33_e": [2.69, 2.81], "shift_against_N_pm_per_MV_per_cm": 0.29, "shift_against_N_pm_per_percent_of_strain": 0.79}, "Ca": {"coordination": 4.0, "bond_A": 2.254, "bader_charge_e": 1.45, "born_charge_11_33_e": [2.18, 2.43], "shift_against_N_pm_per_MV_per_cm": 0.26, "shift_against_N_pm_per_percent_of_strain": 2.56}, "Ti": {"coordination": 3.9, "bond_A": 1.941, "bader_charge_e": 2.05, "born_charge_11_33_e": [3.55, 4.04], "shift_against_N_pm_per_MV_per_cm": 0.46, "shift_against_N_pm_per_percent_of_strain": 1.9}, "N": {"coordination": 3.8, "bond_A": 1.954, "bader_charge_e": -1.67, "born_charge_11_33_e": [-2.72, -2.88]}}, "mean_stress_in_the_plane_GPa": 0.0, "effective_polar_frequency_11_33_per_cm": [529, 470], "ions'_part_of_the_permittivity_33": {"linear": 7.0, "between fields of ±1 MV/cm": 7.0}, "with_the_ions_clamped": {"e33_C_per_m2": -0.88, "C33_GPa": 408}, "ions'_part_of_e33_C_per_m2": {"linear": 2.03, "between strains of ±0.5%": 2.03}}, "second_code": {"method": "VASP 6.6.1, in r²SCAN+rVV10 at 600 eV on a shifted 2×2×2 k-mesh, from its own forces, stresses and Berry phases at our DFT code's structure, with the ions free only along our DFT code's patterns of shifts", "no_result": "VASP's electrons didn't converge."}}}, "changes": {"from": "GaN with Ca on 8.33% of the cation sites and Ti on 8.33% of the cation sites, stress-free", "the wurtzite phase's static permittivity along c": {"r²SCAN+rVV10": 0.0, "r²SCAN": 0.0, "PBEsol": 0.0, "LDA": 0.0, "methods_agree_on_the_sign": "too close to tell"}, "the wurtzite phase's e33, in C/m²": {"r²SCAN+rVV10": 0.0, "r²SCAN": 0.0, "PBEsol": 0.0, "LDA": 0.0, "methods_agree_on_the_sign": "too close to tell"}, "the wurtzite phase's d33 with its plane clamped, in pm/V": {"r²SCAN+rVV10": 0.0, "r²SCAN": 0.0, "PBEsol": 0.0, "LDA": 0.0, "methods_agree_on_the_sign": "too close to tell"}, "the wurtzite phase's thickness coupling kt², in %": {"r²SCAN+rVV10": 0.0, "r²SCAN": 0.0, "PBEsol": 0.0, "LDA": 0.0, "methods_agree_on_the_sign": "too close to tell"}, "the wurtzite phase's C33, in GPa": {"r²SCAN+rVV10": 0, "r²SCAN": 0, "PBEsol": 0, "LDA": 0, "methods_agree_on_the_sign": "too close to tell"}}, "r²SCAN+rVV10_structure_of_the_wurtzite_phase": {"cell_A": [[9.716, 0.0, 0.0], [0.0, 11.22, 0.0], [0.0, 0.0, 10.406]], "fractional_positions": {"Ga": "0.9996 0.9993 0.9998; 0.1657 0.2474 0.9966; 0.0013 0.1648 0.2503; 0.1603 0.4089 0.2529; 0.9987 0.9992 0.5018; 0.1650 0.2517 0.5017; 0.9978 0.1671 0.7493; 0.1632 0.4121 0.7463; 0.0040 0.5003 0.9964; 0.1606 0.7535 0.0058; 0.9979 0.6664 0.2562; 0.1614 0.9203 0.2516; 0.9974 0.5009 0.5053; 0.1582 0.7532 0.5009; 0.9993 0.6679 0.7488; 0.1608 0.9177 0.7544; 0.3312 0.9962 0.9987; 0.5002 0.2556 0.0021; 0.3320 0.1704 0.2457; 0.5020 0.4099 0.2549; 0.4999 0.2473 0.4977; 0.3332 0.1583 0.7534; 0.3293 0.4951 0.0142; 0.5015 0.7478 0.0037; 0.5059 0.9235 0.2550; 0.5065 0.7518 0.4985; 0.4981 0.9136 0.7496; 0.8330 0.2550 0.9948; 0.6668 0.1635 0.2541; 0.6704 0.9978 0.5056; 0.8348 0.2467 0.5005; 0.6669 0.1677 0.7450; 0.8365 0.4185 0.7505; 0.6661 0.5008 0.9978; 0.8390 0.7486 0.9967; 0.8333 0.9216 0.2559; 0.6741 0.5014 0.5018; 0.8371 0.7529 0.5031; 0.6741 0.6707 0.7472; 0.8404 0.9148 0.7493", "Ca": "0.3328 0.0062 0.4968; 0.5002 0.4098 0.7448; 0.3318 0.6686 0.7646; 0.6661 0.0042 0.9846", "Ti": "0.3302 0.6681 0.2334; 0.3278 0.4996 0.4846; 0.8359 0.4149 0.2476; 0.6713 0.6682 0.2497", "N": "0.9971 0.0021 0.1882; 0.1626 0.2494 0.1842; 0.0005 0.1665 0.4382; 0.1552 0.4173 0.4376; 0.9995 0.0050 0.6889; 0.1658 0.2466 0.6907; 0.9973 0.1673 0.9388; 0.1687 0.4154 0.9388; 0.9993 0.4996 0.1891; 0.1596 0.7507 0.1960; 0.9959 0.6622 0.4406; 0.1447 0.9081 0.4311; 0.0013 0.4994 0.6916; 0.1478 0.7599 0.6838; 0.0040 0.6632 0.9404; 0.1636 0.9162 0.9460; 0.3333 0.9997 0.1933; 0.5039 0.2485 0.1908; 0.3302 0.1966 0.4251; 0.5081 0.4199 0.4437; 0.3282 0.9940 0.7112; 0.4963 0.2219 0.6768; 0.3349 0.1672 0.9443; 0.4956 0.4239 0.9645; 0.3299 0.4948 0.2096; 0.5060 0.7503 0.1974; 0.3322 0.6708 0.4270; 0.5213 0.9080 0.4355; 0.3095 0.4928 0.6563; 0.5196 0.7545 0.6799; 0.3292 0.6630 0.9922; 0.4779 0.8995 0.9348; 0.6705 0.0017 0.2013; 0.8339 0.2524 0.1895; 0.6695 0.1662 0.4411; 0.8362 0.4141 0.4319; 0.6717 0.9984 0.6977; 0.8349 0.2537 0.6867; 0.6655 0.1979 0.9270; 0.8364 0.4224 0.9417; 0.6698 0.5006 0.1945; 0.8343 0.7505 0.1909; 0.6741 0.6646 0.4315; 0.8349 0.9165 0.4435; 0.6893 0.5109 0.6826; 0.8374 0.7510 0.6884; 0.6685 0.6666 0.9420; 0.8561 0.9040 0.9322"}}, "run_times": ["one phase's search with PET-MAD, and its r²SCAN+rVV10 relaxations in our DFT code, 2 runs (96 atoms): 123 to 170 s each on 8 vCPUs (AMD EPYC).", "one phase's r²SCAN+rVV10 relaxations in our DFT code as a clamped film, with starts and steps from PET-MAD (96 atoms): 239 s on 8 vCPUs (Intel Xeon).", "r²SCAN+rVV10 relaxations and responses to fields and strains, for 1 phase, in our DFT code (96 atoms): 4,577 s on 16 vCPUs (Intel Xeon).", "the phases relaxed again in r²SCAN, in our DFT code, with steps from PET-MAD (96 atoms): 267 s on 8 vCPUs (Intel Xeon).", "r²SCAN relaxations and responses to fields and strains, for 1 phase, in our DFT code (96 atoms): 81 s on one H100.", "the phases relaxed again in PBEsol, in our DFT code, with steps from PET-MAD (96 atoms): 227 s on 8 vCPUs (Intel Xeon).", "PBEsol relaxations and responses to fields and strains, for 1 phase, in our DFT code (96 atoms): 69 s on one H100.", "the phases relaxed again in LDA, in our DFT code, with steps from PET-MAD (96 atoms): 182 s on 8 vCPUs (Intel Xeon).", "LDA relaxations and responses to fields and strains, for 1 phase, in our DFT code (96 atoms): 6,704 s on 16 vCPUs (Intel Xeon).", "HSE06 single points in our DFT code, with a search for lower electronic states (96 atoms): 13 s on one H100."]}